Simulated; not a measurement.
{"title": "Electromigration: the electrons' wind on dissolved Mo as it jumps into a vacancy of Ru", "method": "Plane-wave PAW DFT, at 570 eV with a Fermi–Dirac smearing of 0.1 eV and no spin–orbit coupling, in a cell of 72 sites at the cold lattice. r²SCAN relaxed this named jump's ends, from shaken starts, and its path, by a nudged elastic band of five images, and searched its start and top for lower electronic states. Other routes through the crystal weren't searched here. On a spline through that band, and with no further relaxation, 9 images (half of them by symmetry) gave self-consistent Hamiltonians on 6×6×6 k-points, which the program projected on s, p and d orbitals on 2×2×2. The highest energy is that of a parabola through the top three. The wind is from our own script, and not from that program. It sets each Hamiltonian into the infinite crystal, solves for the scattered waves at the Fermi level (broadened by 0.06 eV) to all orders, fills them as a current would with one relaxation time for all, and sums their work on the atom and its yielding neighbours. Between images it interpolates the Hamiltonians by a cubic, and takes more points of that wherever the force peaks. PBEsol, RPBE and LAK take the same path, scaled to each one's own volume of the crystal, and start from the same spin state. This is a jump in the bulk, whereas atoms in a thin line mostly move along its boundaries and faces. LAK's energies aren't given.", "our tests": "From cells of 64 sites to ones of 108 or 125, r²SCAN's K changed by 1 to 11% for the own atoms of Al, Cu and Mo, by 9 µΩ·cm (over half of a value near zero) for Rh's, and by 40% for Ni in NiAl. From about 100 sites to twice as many, it changed by 7% for that jump and by 4% for one of Al in CuAl2. Twice as many images changed it by 2% or less for Mn in Cu and Nb in Al3Nb, by 3 and 12 µΩ·cm (17% and nearly all, of values near zero) for Ir in IrAl and Rh in RhSi, and by 6 to 48% for Co in Cu, Rh, Ir, W and Co2Si, whose electronic state seems to switch on the way. A band of 11 images changed it by at most 5% in five crooked jumps, and twice the broadening raised Mo's by 11%. On unrelaxed jumps in PBEsol, a rough second route through the program's own linear response gave the force at the top within about 15% in Cu and Al and 35% in Mo. The single relaxation time is untested, and matters most where electrons and holes nearly cancel.", "lab check": "This method missed its lab check. Against 14 firmly measured effective charges times resistivities, nearly all in noble or simple metals, the main method had the wrong sign in 1 (sodium, whose cold cell distorted), and erred by a factor of 1.7 on average, with a wrong sign counted as tenfold. Against 14 less certain ones it had the wrong sign in 4, and the factor was 3.3. In transition metals its sign was wrong in 3 of 4. Most measurements include the direct force, and laboratories differ severalfold. We found none for Ru, Mo, Rh, Ir, W or a compound.", "host": {"formula": "Ru", "structure": "hcp", "space group": "P6_3/mmc (194)", "a, b and c in r²SCAN, Å": [2.705, 2.705, 4.264]}, "jump": {"sites": "from the Ru site to another", "length, Å": 2.7, "in units of a, b and c": [1.0, 1.0, 0.0], "its path, in r²SCAN": "With its copies this jump leads only within layers."}, "result": {"about": "K is the current's work over the whole jump, divided by the jump's length, the charge e and the current density. It's negative where the atom is pushed along the electrons' flow, towards the anode, and K over the metal's resistivity is the wind's part of this jump's effective charge Z*. The field's direct force isn't in it. An element's measured Z* combines all the jumps that carry it through the crystal, and a solute's also has the flow of vacancies around it.", "the wind's coefficient K, in µΩ·cm, for a current along the jump": {"r²SCAN": 163, "PBEsol": 156, "RPBE": 165, "LAK": 175}, "K with the Fermi level 0.05 eV lower and higher, in r²SCAN": [162, 165], "direction": "As calculated, with the current along the jump, the wind pushes it against the electrons' flow in each method, and their range is 12% of their mean. K's real sign may be the opposite, since this method often had the wrong sign against the few, uncertain measurements in transition metals.", "the size of its mean force at 10 MA/cm², in r²SCAN, eV/µm": 0.16, "the highest energy over the start, with no current, eV": {"r²SCAN": 1.94, "PBEsol": 1.98, "RPBE": 1.79}, "rates": {"about": "The common logarithm of (kT/h) exp(−E/kT), per second, for this jump once the vacancy is there, with the highest energy as E. The prefactor is assumed, so it may be a power of ten or two off. In our tests, larger cells changed such barriers by up to 7%, or by up to about 2.5 powers of ten at 105 °C.", "105 °C": {"r²SCAN": -13.0, "PBEsol": -13.5, "RPBE": -11.0}, "400 °C": {"r²SCAN": -1.4, "PBEsol": -1.7, "RPBE": -0.3}}}, "along the path, in r²SCAN": {"the atom's progress along the jump at each image, Å": [0.06, 0.36, 0.69, 1.02, 1.36, 1.69, 2.03, 2.35, 2.65], "energy at each image, eV": [0.0, 0.29, 0.97, 1.65, 1.94, 1.65, 0.97, 0.29, 0.0], "K in each stretch between images, µΩ·cm": [211, 198, 146, 135, 135, 145, 198, 212], "its nearest atoms in r²SCAN, Å": {"at the start": ["2 Ru at 2.63", "1 Ru at 2.65", "1 Ru at 2.66", "1 Ru at 2.67", "2 Ru at 2.68", "1 Ru at 2.70", "1 Ru at 2.73", "1 Ru at 2.75", "1 Ru at 2.78"], "at the top": ["1 Ru at 2.40", "2 Ru at 2.45", "1 Ru at 2.49", "4 Ru at 2.87"]}, "the whole defect's resistivity, µΩ·cm per at.%": {"by our script, with Ziman's formula, along the jump": {"at the start": 8.13, "at the middle image": 12.4}, "at the start, as a mean over directions": {"by that formula": 7.89, "by the program's own solver, in r²SCAN": 7.63}}}, "series": ["The electrons' wind on dissolved Mo in conductors for wiring", "The electrons' wind on atoms that jump 2.70 Å into a vacancy of Ru"], "structures, in r²SCAN": {"crystal": {"primitive vectors, Å": [[2.7045, 0.0, 0.0], [-1.3523, 2.3422, 0.0], [0.0, 0.0, 4.2635]], "atoms, Å": ["Ru 0 1.5615 1.0659", "Ru 1.3523 0.7807 3.1976"], "supercell, in primitive vectors": [[2, 4, 0], [-4, -2, 0], [0, 0, 3]]}, "the jump's two sites, Å": [[0.0, 1.5615, 1.0659], [1.3523, 3.9036, 1.0659]], "the atom and its nearest at the start, from its first site": ["Mo 0.024 0.061 0", "Ru 0.021 1.59 -2.142", "Ru 0.021 1.59 2.142", "Ru 1.362 -0.774 -2.135", "Ru 1.362 -0.773 2.137", "Ru -1.348 2.353 0", "Ru -1.358 -0.788 -2.133", "Ru -1.358 -0.788 2.134", "Ru 2.721 0.001 0", "Ru -2.707 0.007 0", "Ru 1.346 -2.347 0", "Ru -1.35 -2.357 0", "Ru 2.665 1.577 2.116", "Ru 2.665 1.577 -2.116", "Ru -2.706 1.559 2.13", "Ru -2.706 1.559 -2.13", "Ru 0 -3.116 2.129", "Ru -0.001 -3.116 -2.129", "Ru -0.002 0.005 -4.253", "Ru -0.002 0.005 4.253"], "the atom and its nearest at the top, from its first site": ["Mo 0.776 1.11 -0.001", "Ru 2.857 -0.087 0", "Ru -0.026 1.577 -2.264", "Ru -0.026 1.577 2.263", "Ru -1.383 2.36 0", "Ru 1.341 -0.755 2.109", "Ru 2.676 1.558 -2.109", "Ru 1.342 -0.757 -2.109", "Ru 2.676 1.558 2.109", "Ru 1.345 -2.344 0", "Ru 4.055 2.35 0", "Ru -1.309 -0.775 -2.118", "Ru -1.31 -0.776 2.119", "Ru 1.37 3.862 -2.118", "Ru 1.37 3.862 2.119", "Ru -2.667 -0.014 0", "Ru 0.032 4.661 0"]}, "run_times": ["r²SCAN relaxation of the perfect crystal (2 atoms): 9 s on 8 vCPUs (AMD EPYC).", "r²SCAN relaxations and nudged elastic band in the DFT code (71 atoms): 5,518 s on 16 vCPUs (AMD EPYC).", "r²SCAN single points along a jump, with their models in local orbitals, in the DFT code (71 atoms): 1,783 s on 16 vCPUs (AMD EPYC 9R45).", "PBEsol stresses of the perfect crystal, for its volume, in the DFT code (2 atoms): 14 s on 8 vCPUs (AMD EPYC).", "PBEsol single points along a jump, with their models in local orbitals, in the DFT code (71 atoms): 2,331 s on 16 vCPUs (Intel Xeon 6975P-C).", "RPBE stresses of the perfect crystal, for its volume, in the DFT code (2 atoms): 15 s on 8 vCPUs (AMD EPYC).", "RPBE single points along a jump, with their models in local orbitals, in the DFT code (71 atoms): 1,295 s on 16 vCPUs (AMD EPYC).", "LAK stresses of the perfect crystal, for its volume, in the DFT code (2 atoms): 19 s on 8 vCPUs (AMD EPYC).", "LAK single points along a jump, with their models in local orbitals, in the DFT code (71 atoms): 2,162 s on 16 vCPUs (AMD EPYC).", "r²SCAN residual resistivity in the DFT code (71 atoms): 381 s on 16 vCPUs (AMD EPYC)."]}